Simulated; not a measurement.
{"formula": "Fe7RhN2", "space_group": "Fm-3m", "property": "orbital make-up of the electronic states", "method": {"name": "r²SCAN, with Löwdin's projections of the states", "program": "our DFT code", "known_error": "In our tests on 61 crystals, our DFT code and VASP agreed within 0.05 eV on a centre and 1 point on a share nine times in ten, but another choice of orbitals often changes a share by 10 to 60% of itself, and typically moves a centre by 0.1 eV, or by 0.3 for an early metal's d and 0.7 for a metal's p."}, "notes": ["Our DFT code projects the states on free atoms' orbitals, made orthogonal by Löwdin's method, and our own script averages over energy, so counts and shares are approximate.", "A shell's centre is the mean energy of the middle 80% of its filled states, over all its element's atoms, and its marks are the means around their 10% and 90% points. Its count includes its share of the bonds, so a formally empty shell has one too.", "What a shell has below the lowest energy that is counted, as in the 2s bands of N, O and F, is left out, so its count can be short.", "Energies are from the Fermi level, and states are counted down to −12 eV. A shell may have gaps between its marks, so its centre is a mean and needn't be a level. Weight in a distant band can pull a mark far out, and the centre too.", "Densities of states are of both spins, and are converged to about 5%, except beside narrow peaks and in dips. Those at the Fermi level are averaged over about 0.1 eV, so beside a steep edge they take in its tail.", "The rest of the states lies in shells that aren't named, such as most elements' outer s, or in no orbital, as between the atoms. Most metals' empty p shells aren't projected on, so their neighbours' counts and shares take in part of that weight.", "The remaining notes are on the crystal's structure and ground state.", "r²SCAN can give a metal moments that are too large, or that the real one lacks, and can choose the wrong order."], "caution": "The crystal's structure or ground state is in some doubt; see the notes after the results.", "values": {"filled_shells": {"Fe 3d": {"electrons_per_atom": 6.6, "centre_eV": -2.97, "lower_mark_eV": -5.5, "upper_mark_eV": -0.8}, "Rh 4d": {"electrons_per_atom": 8.5, "centre_eV": -2.48, "lower_mark_eV": -4.6, "upper_mark_eV": -0.8}, "N 2p": {"electrons_per_atom": 4.4, "centre_eV": -6.71, "lower_mark_eV": -8.4, "upper_mark_eV": -2.6}}, "states_at_the_fermi_level_per_eV_per_atom": 0.56, "mean_states_per_eV_per_atom_in_ranges_from_the_fermi_level": {"−1.5 to 0 eV": 0.8, "−0.3 to 0 eV": 1.01, "0 to 0.3 eV": 0.33, "0 to 1.5 eV": 0.7}, "shares_at_the_fermi_level_percent": {"Fe 3d": 81, "Rh 4d": 11, "N 2p": 4, "the rest": 4}, "states_at_the_fermi_level_per_eV_per_atom_of_its_element": {"Fe 3d": 0.65, "Rh 4d": 0.61, "N 2p": 0.11}}, "structure": {"cell": {"a": 7.626}, "sites": [["Fe", "4a", 0, 0, 0], ["Fe", "24d", 0, 0.25, 0.25], ["Rh", "4b", 0.5, 0.5, 0.5], ["N", "8c", 0.25, 0.25, 0.25]], "relaxed_in": "r²SCAN", "starting_structure": "a calculated one, made by putting other elements into a structure from the Materials Project or the Crystallography Open Database and relaxing it with the learned potential PET-OMat"}, "ground_state": {"method": "r²SCAN", "program": "our DFT code", "energy_above_hull_meV_per_atom": 36, "magnetic_order": "ferromagnetic"}, "notes_on_the_results": {"notes": ["Within 1.5 eV of the Fermi level the density of states, per eV and atom and averaged over about 0.1 eV, is highest (1.44) at the lower end of that range. Within 1.5 eV of the Fermi level it is lowest (0.29) at +0.20 eV.", "The remaining notes are on the crystal's structure and ground state.", "The ground state leaves out spin–orbit coupling, which is strong on Rh, and can change or remove the moments, and with them the order and any gap."]}, "run_times": {"this_property": ["Our DFT code, r²SCAN single point with density of states (10 atoms, 8×8×8 k-mesh, 15×15×15 k-mesh for the density of states, spin-polarised): 22 s on 16 vCPUs (AMD EPYC)."]}}